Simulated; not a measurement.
{"formula": "Cu2HgSnTe2S2", "space_group": "C2", "property": "Seebeck coefficient against doping and temperature", "of": {"carriers": "electrons"}, "method": {"name": "Boltzmann equation at a constant relaxation time, on r²SCAN's bands with spin–orbit coupling and without rVV10", "program": "The DFT code and BoltzTraP2 26.3.1", "known_error": "In our tests on six undoped semimetals at 300 K, it had the wrong sign in four, and missed the measured coefficients by 9 to 177 μV/K. In later tests with the DFT code on ScAs and WSi₂, whose bands overlap by over 1 eV, it had the right signs, and missed their small coefficients by up to 7 μV/K. In our tests on 18 doped crystals with gaps under 1 eV in r²SCAN, it missed 76 measured coefficients by 24 μV/K in the median, and nine in ten by under 100."}, "notes": ["BoltzTraP2 interpolated the bands from 455 k-points that symmetry leaves distinct, and misses further points near the edges by about 2 meV.", "The undoped values hang on the gap, and the coefficient above all on the assumption that electrons and holes have the same relaxation time.", "Each mass is that of one parabolic band with as many electrons and the same conductivity or Seebeck coefficient. Those are of the electrons alone, and count the undoped crystal's own among them.", "The values without an axis are for grains of all orientations side by side. In so low a symmetry the axes are the conductivity's principal ones, which are found anew at each doping and temperature.", "While one sign of carrier conducts, the coefficient depends on how the relaxation time changes with energy, and not on its length. The second set of values has scattering in proportion to the density of states, which in doped crystals missed measurements by more, nearly always falling short, and sometimes had the wrong sign.", "Doping only moves the Fermi level in the static crystal's bands, which is crude at 10²¹ per cm³. Phonon drag and polarons are left out, and whether the crystal can be so doped or so heated isn't calculated.", "The remaining notes are on the crystal's structure and ground state.", "r²SCAN+rVV10 puts Cu's and Ag's filled d levels too high, so such a compound's gap is typically 0.6 to 1.1 eV too narrow, and can close."], "caution": "Some of these results are doubtful; see the notes after them.", "structure": {"cell": {"a": 12.928, "b": 5.87, "c": 5.886, "beta": 116}, "sites": [["Cu", "4c", 0.2498, 0, 0.3033], ["Hg", "2a", 0, 0.4863, 0], ["Sn", "2b", 0, 0.0386, 0.5], ["Te", "4c", 0.1473, 0.763, 0.8891], ["S", "4c", 0.1383, 0.251, 0.3928]], "relaxed_in": "r²SCAN+rVV10", "starting_structure": "a calculated one from the Open Quantum Materials Database"}, "values": {"net_doping_per_cm3": [1e+18, 1e+19, 1e+20, 1e+21], "seebeck_coefficient_microvolt_per_K": {"300 K": [-110, -109, -54, null], "600 K": [-108, -148, -103, null], "900 K": [-91, -111, -136, null]}, "seebeck_coefficient_with_scattering_by_density_of_states_microvolt_per_K": {"300 K": [-63, 28, -14, null], "600 K": [-45, -21, -15, null], "900 K": [-45, -39, -19, null]}, "seebeck_coefficient_by_axis_microvolt_per_K": {"best conducting": {"300 K": [-90, -108, -56, null], "600 K": [-105, -146, -107, null], "900 K": [-84, -106, -142, null]}, "second": {"300 K": [-110, -116, -53, null], "600 K": [-83, -167, -102, null], "900 K": [-121, -139, -134, null]}, "third": {"300 K": [-133, -104, -53, null], "600 K": [-137, -131, -101, null], "900 K": [-65, -86, -130, null]}}, "conductivity_over_relaxation_time_1e18_per_ohm_m_s": {"300 K": [0.51, 1.9, 12, null], "600 K": [1.7, 2.3, 11, null], "900 K": [4.1, 4.4, 11, null]}, "conductivity_over_relaxation_time_by_axis_1e18_per_ohm_m_s": {"best conducting": {"300 K": [0.54, 2.0, 13, null], "600 K": [1.7, 2.4, 12, null], "900 K": [4.2, 4.5, 12, null]}, "second": {"300 K": [0.54, 2.0, 12, null], "600 K": [1.7, 2.3, 11, null], "900 K": [4.1, 4.5, 11, null]}, "third": {"300 K": [0.44, 1.8, 10, null], "600 K": [1.6, 2.2, 9.7, null], "900 K": [3.9, 4.1, 9.3, null]}}, "undoped_seebeck_coefficient_microvolt_per_K": {"300 K": -88, "600 K": -100, "900 K": -88}, "undoped_seebeck_coefficient_with_scattering_by_density_of_states_microvolt_per_K": {"300 K": -87, "600 K": -48, "900 K": -45}, "undoped_seebeck_coefficient_by_axis_microvolt_per_K": {"best conducting": {"300 K": -58, "600 K": -98, "900 K": -82}, "second": {"300 K": -91, "600 K": -72, "900 K": -118}, "third": {"300 K": -122, "600 K": -134, "900 K": -63}}, "undoped_conductivity_over_relaxation_time_1e18_per_ohm_m_s": {"300 K": 0.4, "600 K": 1.6, "900 K": 4.0}, "undoped_conductivity_over_relaxation_time_by_axis_1e18_per_ohm_m_s": {"best conducting": {"300 K": 0.44, "600 K": 1.7, "900 K": 4.2}, "second": {"300 K": 0.42, "600 K": 1.6, "900 K": 4.1}, "third": {"300 K": 0.33, "600 K": 1.5, "900 K": 3.8}}, "undoped_carriers_of_each_sign_per_cm3": {"300 K": 1.1e+18, "600 K": 7.8e+18, "900 K": 2.6e+19}, "fermi_level_above_the_conduction_band_bottom_eV": {"300 K": [0.05, 0.14, 0.31, null], "600 K": [0.08, 0.12, 0.29, null], "900 K": [0.11, 0.13, 0.26, null]}, "conductivity_mass_in_electron_masses": {"300 K": [0.095, 0.15, 0.24, null], "600 K": [0.17, 0.18, 0.26, null], "900 K": [0.23, 0.24, 0.28, null]}, "seebeck_mass_in_electron_masses": {"300 K": [0.08, 0.19, 0.39, null], "600 K": [0.22, 0.25, 0.4, null], "900 K": [0.34, 0.35, 0.43, null]}, "highest_power_factor_over_relaxation_time_1e10_W_per_m_K2_s": {"300 K": 3.6, "600 K": 12, "900 K": 22}, "doping_at_that_power_factor_per_cm3": {"300 K": 4e+19, "600 K": 1e+20, "900 K": 2e+20}, "seebeck_coefficient_at_that_power_factor_microvolt_per_K": {"300 K": -76, "600 K": -99, "900 K": -107}, "with_a_coefficient_of_at_least_100_microvolt_per_K": {"highest_power_factor_over_relaxation_time_1e10_W_per_m_K2_s": {"300 K": 3.1, "600 K": 12}, "doping_at_that_power_factor_per_cm3": {"300 K": 2e+19, "600 K": 1e+20}, "seebeck_coefficient_at_that_power_factor_microvolt_per_K": {"300 K": -101, "600 K": -100}}, "gap_of_these_bands_eV": 0.02}, "ground_state": {"method": "r²SCAN+rVV10", "program": "dft", "energy_above_hull_meV_per_atom": 53, "magnetic_order": "none"}, "notes_on_the_results": {"notes": ["The undoped crystal's own electrons and holes change the coefficient by 10 μV/K or more up to 10¹⁸ per cm³ at 300 K, up to 10¹⁹ at 600 K and up to 10²⁰ at 900 K, and the second set's often at heavier doping and lower temperature too. Those values hang on the gap, and on giving electrons and holes the same relaxation time. r²SCAN usually makes a gap too narrow. HSE06 gives these bands a gap of 0.51 eV.", "The bands have a gap of 0.02 eV, against a gap or overlap of under 0.05 eV without spin–orbit coupling. A narrow gap or an overlap can change much with the method, and these results with it.", "Within 0.3 eV of their bottom, the conduction bands have minima at Γ (one valley) and at the zone-boundary point k = (0.5, 0.5, −0.5) (2 valleys, 0.15 eV higher). Here k is in the reciprocal axes of the conventional cell. Valleys with a barrier of under 15 meV between them count as one.", "If the real crystal has a gap, even HSE06 may leave it too narrow or closed, since the structure was relaxed without one, which can move the bonds that set it.", "A null Seebeck coefficient at one doping is where the Fermi level would lie over 0.5 eV beyond the gap, which wasn't calculated.", "The highest power factor is sought among the dopings of 10¹⁷ to 10²¹ per cm³ that give the coefficient the carriers' own sign, and leave the Fermi level within 0.5 eV of the gap. At 300 and 600 K its coefficient is under 100 μV/K in size, so the carriers' own conduction of heat would leave a poor thermoelectric."]}, "run_times": {"this_property": ["r²SCAN single point, 2 runs (8 atoms): 5 s (48 k-points) and 30 s (432 k-points) on 4 vCPUs.", "r²SCAN single point with band energies (8 atoms, 245 k-points, bands at 282 k-points): 44 s on 4 vCPUs (AMD EPYC 9R45).", "r²SCAN single point with band energies (8 atoms, 245 k-points, bands at 1,056 k-points): 94 s on 16 vCPUs (AMD EPYC).", "r²SCAN single point with band energies (8 atoms, 245 k-points, bands at 5 k-points): 3 s on one H100 GPU.", "r²SCAN+SOC single point with band energies, 4 runs (8 atoms, 245 k-points): from 37 s (bands at 35 k-points) to 82 s (bands at 213 k-points) on 16 vCPUs (AMD EPYC), summing to 4.0 min.", "BoltzTraP2, band interpolation and Boltzmann transport (8 atoms, 12 bands, 455 irreducible k-points): 29 s on 4 vCPUs (AMD EPYC).", "BoltzTraP2, band interpolation and search for valleys (8 atoms, 12 bands, 455 irreducible k-points): 26 s on 4 vCPUs (AMD EPYC).", "Together these used 99 vCPU-minutes and 3 s of an H100."]}}